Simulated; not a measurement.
{"formula": "Ga1.75Rh0.25Se3", "space_group": "Cc", "property": "random alloy", "of": {"alloy": "(Ga1-xRhx)2Se3", "x": 0.125}, "method": {"name": "r²SCAN on a special quasirandom cell of 60 atoms, at 0 K and without the entropy of mixing; the gap is HSE06's without spin–orbit coupling, from that cell's highest filled level to its lowest empty one", "program": "The DFT code, and icet 4.0 for the arrangement", "known_error": "In our one test on a magnet of a 4d or 5d metal HSE06's gap was about 2 eV wider than the measured one, and in 44 magnetic insulators of 3d metals it missed by 0.7 eV on average."}, "notes": ["The gap is that of one small arrangement, whose outermost levels may lie on a few atoms, so it can differ in a larger cell.", "Without a U, r²SCAN's gap in a compound with moments on an open d shell can be several times too narrow, or missing.", "HSE06 can hold up the moments of an open d shell, and open a false gap in a compound that is really a metal, or make a real gap far too wide.", "Spin–orbit coupling is left out, though it is strong on Rh, and can change or remove the moments, and with them the order and any gap.", "The cell holds only 3 Rh atoms, so it is a rough stand-in for a random alloy.", "The distances are means over each shared site's 4 nearest atoms.", "Rh could take 2 kinds of site, and which it prefers wasn't sought.", "The formation energy is relative to α-Ga, fcc Rh and trigonal Se."], "caution": "Some of these results are doubtful; see the notes after them.", "values": {"band_gap_eV": 0.73, "mixing_energy_meV_per_atom": 50.9, "interaction_parameter_eV_per_shared_site": 1.162, "formation_energy_eV_per_atom": -0.592, "net_spin_moment_μB_per_atom": 0.03, "mean_sizes_of_spin_moments_in_atomic_spheres_μB": {"Rh": 0.31}, "density_g_per_cm3": 5.09, "volume_Å3_per_atom": 25.08, "volume_above_vegards_law_percent": 1.8, "mean_nearest_neighbour_distances_Å": {"Ga–Se": 2.43, "Rh–Se": 2.4}}, "structure": {"cell": {"a": 6.653, "b": 11.901, "c": 6.643, "beta": 107.51}, "sites": [[{"Ga": 0.875, "Rh": 0.125}, "4a", 0, 0.085, 0], [{"Ga": 0.875, "Rh": 0.125}, "4a", 0.0289, 0.2512, 0.5013], ["Se", "4a", 0.1318, 0.4156, 0.3641], ["Se", "4a", 0.1426, 0.2555, 0.8836], ["Se", "4a", 0.1588, 0.0792, 0.384]], "relaxed_in": "r²SCAN", "starting_structure": "one between the relaxed Ga2Se3 and Rh2Se3, both begun in the structure of Ga2Se3, which is a measured one from the Crystallography Open Database"}, "ground_state": {"method": "r²SCAN", "program": "dft", "energy_above_hull_meV_per_atom": 92}, "notes_on_the_results": {"notes": ["Rh2Se3 keeps this space group, but differs much from Ga2Se3 in its atoms' places or its cell's shape, and the mixing energy and Vegard's law are taken from that form.", "By a learned potential, Rh2Se3 would distort in this structure and gain 2 meV per atom. Its energy and volume leave that out, while the alloy's cell was free to distort, so the mixing energy may be too low, and the departure from Vegard's law may be the distortion's.", "Among measured and predicted phases the hull is of Ga2Se3 (Cc) and GaRhSe3 (Pnma), and lies 41 meV per atom below those end members.", "Neither end member was found to have moments, and the cell was started with parallel spins on Rh. Another cell, which was started without spin, gave a mixing energy of 51.5 meV per atom, at x = 0.125. No other start was tried, so a lower state may exist.", "One atom has most of the cell's spin, so the net moment is an isolated impurity's, and tells of no order.", "The structure is the supercell's average, in Ga2Se3's symmetry, and the atoms lie up to 0.48 Å from its sites. A learned potential took the relaxation's first steps, and DFT finished it."]}, "run_times": {"this_property": ["r²SCAN single point, 2 runs (10 atoms): 22 s (36 k-points, spin-polarised) and 80 s (180 k-points) on 4 vCPUs.", "r²SCAN relaxation (10 atoms, 36 k-points, 5 steps): 20 s on 4 vCPUs (Intel Xeon 6975P-C).", "r²SCAN single point with band energies, 2 runs (10 atoms, 36 k-points): 6 s (bands at 5 k-points) and 14 s (bands at 68 k-points) on 4 vCPUs (AMD EPYC).", "The learned potential PET-MAD, first guess at the structure, which DFT may not use (10 atoms): 16 s on 4 vCPUs (AMD EPYC).", "r²SCAN single point, 5 runs (10 atoms): from 24 s (160 k-points, light settings) to 61 s (36 k-points, spin-polarised) on 4 vCPUs (Intel Xeon), summing to 3.0 min.", "r²SCAN single point, 14 runs: from 8 s (10 atoms, 162 k-points, spin-polarised, light settings) to 8.4 min (60 atoms, 80 k-points, spin-polarised) on 16 vCPUs, summing to 19 min.", "r²SCAN relaxation, 6 runs: from 6 s (10 atoms, 80 k-points, 5 steps) to 13 min (60 atoms, 36 k-points, spin-polarised, 6 steps) on 16 vCPUs, summing to 22 min.", "r²SCAN single point with band energies, 3 runs: from 42 s (10 atoms, 252 k-points, bands at 276 k-points) to 26 min (60 atoms, 80 k-points, bands at 46 k-points, spin-polarised) on 16 vCPUs, summing to 36 min.", "The learned potential PET-OMat, relaxations of the shaken end members, with the choice of their supercell (60 atoms): 3.8 min on 4 vCPUs (AMD EPYC).", "icet and the learned potential PET-OMat, search for a special quasirandom structure, and its relaxation to start DFT from (60 atoms): 92 s on 4 vCPUs (AMD EPYC).", "r²SCAN relaxation, unconverged, 3 runs (60 atoms, 36 k-points): from 4.4 min (7 steps) to 21 min (spin-polarised, 6 steps) on 16 vCPUs, summing to 34 min.", "HSE06 single point with band energies, 2 runs (60 atoms, 8 k-points, bands at 2 k-points, spin-polarised): 12 to 14 min each on 32 vCPUs (Intel Xeon).", "PBEsol+U single point, 4 runs (60 atoms, 4 k-points, spin-polarised): 15 to 76 s each on 16 vCPUs, summing to 2.8 min.", "PBEsol+U search for the lowest filling of the orbitals (60 atoms, 4 k-points, spin-polarised, light settings): 21 min on 16 vCPUs (Intel Xeon).", "Together these used 50 vCPU-hours.", "Its runs, timed or not, include those on its pure end members."]}}